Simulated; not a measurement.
{"formula": "Sr2PdCu4Si3", "space_group": "P-4m2", "property": "relaxed structure and formation energy", "method": {"name": "r²SCAN", "program": "dft", "known_error": "On alloys and other crystals with few anions or none in our tests, it missed measured formation enthalpies by 0.05 eV per atom and volumes by 1.5% on average. Its competing phases and elements may have used any of our builds. Put on one zero, their energies agreed within 0.13 meV per atom in nine of ten, but about one magnetic run in fifty ended in another state."}, "notes": ["A learned potential took the relaxation's first steps, and DFT finished it. No distortion of lower symmetry was looked for, except any that an order of spins or orbitals brings, so the crystal may be unstable against one.", "The hull is built from a list of measured and predicted phases of these elements, in the same method. Most of those were relaxed by a learned potential and then loosely by DFT, which in a few left the potential's cell as it was.", "In our tests the cohesive energies of 22 transition metals missed by 0.4 eV per atom on average, and a compound carries its elements' errors in proportion.", "The states at the Fermi level are averaged over about 0.1 eV.", "A label such as Cu1 counts that element's sites, in the structure's order.", "The formation energy is relative to fcc Sr (ferromagnetic in r²SCAN, unlike the real metal; the moments lower that metal by about 8 meV per Sr atom), fcc Pd (ferromagnetic in r²SCAN, unlike the real metal; the moments lower that metal by about 10 meV per Pd atom), fcc Cu and diamond Si.", "Our list of phases has no other structure of this formula, so none was compared."], "structure": {"cell": {"a": 4.167, "c": 10.082}, "sites": [["Sr", "2g", 0, 0.5, 0.2509], ["Pd", "1a", 0, 0, 0], ["Cu", "1c", 0.5, 0.5, 0.5], ["Cu", "1d", 0, 0, 0.5], ["Cu", "2g", 0, 0.5, 0.8619], ["Si", "1b", 0.5, 0.5, 0], ["Si", "2g", 0, 0.5, 0.6213]], "relaxed_in": "r²SCAN", "before_relaxation": {"source": "a calculated one from the Alexandria database", "space_group": "P-4m2", "cell": {"a": 4.182, "c": 10.218}, "sites": [["Sr", "2g", 0, 0.5, 0.2521], ["Pd", "1a", 0, 0, 0], ["Cu", "1c", 0.5, 0.5, 0.5], ["Cu", "1d", 0, 0, 0.5], ["Cu", "2g", 0, 0.5, 0.8585], ["Si", "1b", 0.5, 0.5, 0], ["Si", "2g", 0, 0.5, 0.6213]]}}, "values": {"formation_energy_eV_per_atom": -0.328, "energy_above_hull_meV_per_atom": 114, "cohesive_energy_eV_per_atom": 4.06, "band_gap_eV": 0.0, "states_at_fermi_level_per_eV_per_atom": 0.4, "unenhanced_sommerfeld_coefficient_mJ_per_K2_per_mol_of_atoms": 0.93, "density_g_per_cm3": 5.88, "volume_Å3_per_atom": 17.51, "magnetic_order": "none", "dimensions_of_bonding": 3, "is_polar": false, "nearest_neighbours_Å": {"Cu–Si": 2.42, "Pd–Cu": 2.51, "Sr–Cu": 3.16}, "neighbours": {"Sr": "8 Cu (4 at 3.16 and 4 at 3.26 Å), 6 Si (4 at 3.22 and 2 at 3.28 Å) and 2 Pd at 3.28 Å [1 more Si at 3.73 Å]", "Pd": "4 Cu at 2.51 Å, 4 Si at 2.95 Å and 4 Sr at 3.28 Å [distorted cuboctahedron]", "Cu1 and Cu2": "4 Si at 2.42 Å, 4 Cu at 2.95 Å and 4 Sr at 3.26 Å", "Cu3": "3 Si (1 at 2.43 and 2 at 2.51 Å), 2 Pd at 2.51 Å and 4 Sr at 3.16 Å", "Si1": "4 Cu at 2.51 Å, 4 Pd at 2.95 Å and 4 Sr at 3.28 Å [distorted cuboctahedron]", "Si2": "5 Cu (4 at 2.42 and 1 at 2.43 Å) and 4 Sr at 3.22 Å [1 more Sr at 3.73 Å]"}, "shortest_distances_of_other_pairs_Å": {"Si–Si": 3.83}, "lowest_mixture_of_other_formulas": [{"formula": "SrPdSi", "space_group": "P2_13", "share_of_atoms": 0.3, "formation_energy_eV_per_atom": -0.807, "structure_is_from": "the Materials Project"}, {"formula": "SrCu9Si4", "space_group": "I4/mcm", "share_of_atoms": 0.28, "formation_energy_eV_per_atom": -0.243, "structure_is_from": "the Materials Project"}, {"formula": "Sr2CuSi3", "space_group": "Fmmm", "share_of_atoms": 0.24, "formation_energy_eV_per_atom": -0.549, "structure_is_from": "OQMD"}, {"formula": "Cu", "share_of_atoms": 0.18}], "energy_above_that_mixture_meV_per_atom": 114}, "notes_on_the_results": {"notes": ["No lower state came from starting with parallel spins."]}, "run_times": {"relaxation_and_ground_state": ["The learned potential PET-MAD, first guess at the structure, which DFT may not use (10 atoms): 14 s on 4 vCPUs (AMD EPYC).", "r²SCAN single point, 5 runs (10 atoms): from 14 s (196 k-points, light settings) to 40 s (486 k-points) on 4 vCPUs (Intel Xeon), summing to 2.5 min.", "r²SCAN relaxation, 2 runs (10 atoms, 5 steps): 10 s (256 k-points) and 10 s (486 k-points) on 16 vCPUs (AMD EPYC).", "r²SCAN single point with band energies (10 atoms, 256 k-points, bands at 126 k-points): 8 s on 16 vCPUs (AMD EPYC).", "Together these used 18 vCPU-minutes."]}}